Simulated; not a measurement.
{"formula": "K6Na15Tl18H", "space_group": "Pm-3", "property": "relaxed structure and formation energy", "method": {"name": "r²SCAN", "program": "our DFT code", "known_error": "On alloys and other crystals with few anions or none in our tests, it missed measured formation enthalpies by 0.05 eV per atom and volumes by 1.5% on average. Its competing phases and elements may have used any of our builds. Put on one zero, their energies agreed within 0.13 meV per atom in nine of ten, but about one magnetic run in fifty ended in another state."}, "notes": ["A learned potential took the relaxation's first steps, and DFT finished it. No distortion of lower symmetry was looked for, except any that an order of spins or orbitals brings, so the crystal may be unstable against one.", "The values with spin–orbit coupling rest on a further run, with no atom moved. All the others leave it out. In our tests on six compounds, our DFT code and VASP differed by 0.01 eV per atom on average in the coupling's effect on the formation energy. The states at the Fermi level that it has with the coupling are averaged over about 0.1 eV.", "The hull is built from a list of measured and predicted phases of these elements, in the same method. Most of those were relaxed by a learned potential and then loosely by DFT, which in a few left the potential's cell as it was.", "Without spin–orbit coupling, which lowers free atoms of Tl, Pb, Bi and Po, the cohesive energy is too high.", "A label such as Na1 counts that element's sites, in the structure's order.", "The formation energy is relative to bcc K, bcc Na, hcp Tl and H₂ molecules.", "Our list of phases has no other structure of this formula, so none was compared.", "With spin–orbit coupling a gap in r²SCAN is usually too narrow, so it needn't be nearer the real one than the gap without."], "caution": "Some of these results are doubtful; see the notes after them.", "values": {"formation_energy_eV_per_atom": -0.162, "energy_above_hull_meV_per_atom": 33, "cohesive_energy_eV_per_atom": 1.69, "band_gap_eV": 0.15, "gap_is_direct": false, "least_direct_gap_eV": 0.3, "density_g_per_cm3": 5.83, "volume_Å3_per_atom": 30.31, "magnetic_order": "none", "formation_energy_with_spin_orbit_eV_per_atom": -0.201, "band_gap_with_spin_orbit_eV": 0.0, "states_at_fermi_level_with_spin_orbit_per_eV_per_atom": 0.06, "dimensions_of_bonding": 3, "is_polar": false, "nearest_neighbours_Å": {"Tl–H": 2.4, "Na–Tl": 3.17, "K–Tl": 3.68}, "neighbours": {"K": "6 Tl (4 at 3.68 and 2 at 3.75 Å), 8 Na (2 at 3.83, 4 at 3.93 and 2 at 4.01 Å) and 1 K at 3.96 Å", "Na1": "12 Tl at 3.17 Å [icosahedron]", "Na2": "4 Tl (2 at 3.21 and 2 at 3.46 Å), 5 Na (1 at 3.68 and 4 at 3.83 Å) and 4 K (2 at 3.83 and 2 at 4.01 Å)", "Na3": "6 Tl (3 at 3.27 and 3 at 3.32 Å), 3 Na at 3.83 Å and 3 K at 3.93 Å", "Tl1": "1 H at 2.40 Å, 6 Na (4 at 3.32 and 2 at 3.46 Å) and 4 Tl at 3.40 Å", "Tl2": "4 Na (1 at 3.17, 1 at 3.21 and 2 at 3.27 Å), 5 Tl (1 at 3.31 and 4 at 3.34 Å) and 3 K (2 at 3.68 and 1 at 3.75 Å) [icosahedron]", "H": "6 Tl at 2.40 Å [HTl₆ octahedron]"}, "lowest_mixture_of_other_formulas": [{"formula": "K2Na5Tl6", "space_group": "Pm-3", "share_of_atoms": 0.812, "formation_energy_eV_per_atom": -0.192, "structure_is_by_analogy": true}, {"formula": "K6Na4Tl13", "space_group": "Im-3", "share_of_atoms": 0.096, "formation_energy_eV_per_atom": -0.185, "structure_is_from": "the Materials Project"}, {"formula": "NaH", "space_group": "Fm-3m", "share_of_atoms": 0.05, "formation_energy_eV_per_atom": -0.288, "structure_is_from": "the Materials Project"}, {"formula": "NaTl", "space_group": "Fd-3m", "share_of_atoms": 0.042, "formation_energy_eV_per_atom": -0.165, "structure_is_from": "the Materials Project"}], "energy_above_that_mixture_meV_per_atom": 33}, "structure": {"cell": {"a": 10.663}, "sites": [["K", "6f", 0.1855, 0, 0.5], ["Na", "1a", 0, 0, 0], ["Na", "6g", 0.3273, 0.5, 0], ["Na", "8i", 0.2796, 0.2796, 0.2796], ["Tl", "6h", 0.2748, 0.5, 0.5], ["Tl", "12j", 0, 0.1552, 0.2533], ["H", "1b", 0.5, 0.5, 0.5]], "relaxed_in": "r²SCAN", "before_relaxation": {"source": "a calculated one from the Materials Project", "space_group": "Pm-3", "cell": {"a": 10.885}, "sites": [["K", "6f", 0.1863, 0, 0.5], ["Na", "1a", 0, 0, 0], ["Na", "6g", 0.329, 0.5, 0], ["Na", "8i", 0.2802, 0.2802, 0.2802], ["Tl", "6h", 0.2753, 0.5, 0.5], ["Tl", "12j", 0, 0.1558, 0.2543], ["H", "1b", 0.5, 0.5, 0.5]]}}, "notes_on_the_results": {"notes": ["With a gap as narrow as this crystal's, r²SCAN can put the wrong valley lowest, as it does in Ge.", "The relaxed crystal is itself among the listed phases, one from the Materials Project, and the Materials Project or the COD lists a sample in its space group.", "No moments survive from a start with parallel spins.", "The band gap is indirect, from a point near k = (0.13, 0, 0.04) to X. At their nearest, the two edges' k-points lie 0.22 Å⁻¹ apart. The least direct gap lies at a point near k = (0.5, 0.09, 0). Here k is in the reciprocal axes of the conventional cell.", "With spin–orbit coupling it has no gap, as the valence and conduction bands overlap by at least 0.07 eV.", "In r²SCAN, a gap as narrow as this crystal's is often half the real one, or less."]}, "run_times": {"relaxation_and_ground_state": ["The learned potential PET-MAD, first guess at the structure, which DFT may not use (40 atoms): 15 s on 4 vCPUs (AMD EPYC).", "Our DFT code, r²SCAN single point, 4 runs (40 atoms, 3×3×3 k-mesh): from 5 s (light settings) to 20 s (spin-polarised) on 16 vCPUs, summing to 46 s.", "Our DFT code, r²SCAN relaxation, 2 runs (40 atoms): 20 s (32 k-points, 3 steps) and 50 s (3×3×3 k-mesh, 5 steps) on 16 vCPUs (Intel Xeon).", "Our DFT code, r²SCAN single point with band energies, 6 runs (40 atoms, 3×3×3 k-mesh): from 18 s (bands at 20 k-points) to 42 s (bands at 31 k-points) on 16 vCPUs, summing to 3.4 min.", "Our DFT code, r²SCAN+SOC single point with band energies (40 atoms, 3×3×3 k-mesh, bands at 10 k-points): 40 s on 16 vCPUs (AMD EPYC).", "Our DFT code, r²SCAN+SOC single point with density of states (40 atoms, 3×3×3 k-mesh, 6×6×6 k-mesh for the density of states): 55 s on 16 vCPUs (Intel Xeon).", "Together these used 1.9 vCPU-hours."]}}